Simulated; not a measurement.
{"formula": "YMn2CP", "space_group": "Cmcm", "property": "relaxed structure and formation energy", "method": {"name": "r²SCAN", "program": "dft", "known_error": "On magnetic metals in our tests, it missed measured formation enthalpies by 0.08 eV per atom and volumes by 2% on average. Its competing phases and elements may have used any of our builds. Put on one zero, their energies agreed within 0.13 meV per atom in nine of ten, but about one magnetic run in fifty ended in another state."}, "notes": ["A learned potential took the relaxation's first steps, and DFT finished it. No distortion of lower symmetry was looked for, except any that an order of spins or orbitals brings, so the crystal may be unstable against one.", "The hull is built from a list of measured and predicted phases of these elements, in the same method. Most of those were relaxed by a learned potential and then loosely by DFT, which in a few left the potential's cell as it was.", "In our tests the cohesive energies of 22 transition metals missed by 0.4 eV per atom on average, and a compound carries its elements' errors in proportion.", "Our list of phases has no other structure of this formula, so none was compared.", "r²SCAN can give a metal moments that are too large, or that the real one lacks, and can choose the wrong order."], "caution": "Some of these results are doubtful; see the notes after them.", "values": {"formation_energy_eV_per_atom": -0.728, "energy_above_hull_meV_per_atom": 67, "cohesive_energy_eV_per_atom": 5.04, "band_gap_eV": 0.0, "states_at_fermi_level_per_eV_per_atom": 0.2, "unenhanced_sommerfeld_coefficient_mJ_per_K2_per_mol_of_atoms": 0.47, "density_g_per_cm3": 5.73, "volume_Å3_per_atom": 14.0, "magnetic_order": "antiferromagnetic", "kind_of_order_is_decided_in_this_method": true, "net_moment_μB_per_formula_unit": 0.0, "dimensions_of_bonding": 3, "is_polar": false, "nearest_neighbours_Å": {"Mn–C": 1.87, "Mn–P": 2.39, "Y–C": 2.57}, "neighbours": {"Y": "4 C at 2.57 Å, 3 P (1 at 3.00 and 2 at 3.07 Å), 10 Mn (4 at 3.14, 4 at 3.21 and 2 at 3.49 Å) and 4 Y (2 at 3.61 and 2 at 3.65 Å)", "Mn": "1 C at 1.87 Å, 3 P (1 at 2.39 and 2 at 2.40 Å), 3 Mn (2 at 2.68 and 1 at 2.73 Å) and 4 Y (2 at 3.14 and 2 at 3.21 Å) [MnCP₃ tetrahedron, angles 99 to 115°]", "C": "2 Mn at 1.87 Å (180° apart) and 4 Y at 2.57 Å", "P": "6 Mn (2 at 2.39 and 4 at 2.40 Å) and 3 Y (1 at 3.00 and 2 at 3.07 Å)"}, "lowest_mixture_of_other_formulas": [{"formula": "Mn2C", "space_group": "Pnnm", "share_of_atoms": 0.6, "formation_energy_eV_per_atom": -0.077, "structure_is_by_analogy": true}, {"formula": "YP", "space_group": "Fm-3m", "share_of_atoms": 0.4, "formation_energy_eV_per_atom": -1.872, "structure_is_from": "the Materials Project"}], "energy_above_that_mixture_meV_per_atom": 67}, "structure": {"cell": {"a": 3.647, "b": 10.941, "c": 7.019}, "sites": [["Y", "4c", 0, 0.4609, 0.25], ["Mn", "8f", 0, 0.1673, 0.0552], ["C", "4a", 0, 0, 0], ["P", "4c", 0, 0.735, 0.25]], "relaxed_in": "r²SCAN", "before_relaxation": {"source": "a calculated one, made by putting other elements into a structure from the Materials Project or the Crystallography Open Database and relaxing it with the learned potential PET-OMat", "space_group": "Cmcm", "cell": {"a": 3.641, "b": 10.411, "c": 6.871}, "sites": [["Y", "4c", 0, 0.4566, 0.25], ["Mn", "8f", 0, 0.1708, 0.058], ["C", "4a", 0, 0, 0], ["P", "4c", 0, 0.7337, 0.25]]}}, "notes_on_the_results": {"notes": ["The states at the Fermi level are averaged over about 0.1 eV. Its bands overlap so little that this average may be what gives it most of them, so they and the Sommerfeld coefficient are only rough.", "Through its 4 C and 3 P, Y shares faces with 2 Y, edges with 2 Y and 10 Mn, and corners with 8 Y and 6 Mn. Through its 1 C and 3 P, Mn shares edges with 5 Y and 3 Mn, and corners with 3 Y and 10 Mn (Mn–P/C–Mn 99 to 180°).", "The formation energy is relative to hcp Y (ferromagnetic in r²SCAN, unlike the real metal; the moments lower that metal by about 40 meV per Y atom), antiferromagnetic δ-Mn (lower in r²SCAN than its usual form), graphite and black P (measured enthalpies usually start from red P or else from white P, which lies higher).", "It has no gap, as the valence and conduction bands overlap, by at least 0.13 eV.", "Its bands, in r²SCAN, touch or overlap only slightly, and that functional can close a real gap."]}, "run_times": {"relaxation_and_ground_state": ["r²SCAN single point, 13 runs (10 atoms): from 11 s (80 k-points, spin-polarised) to 70 s (324 k-points, spin-polarised, light settings) on 4 vCPUs, summing to 6.1 min.", "r²SCAN single point, 20 runs (spin-polarised): from 8 s (10 atoms, 300 k-points, light settings) to 47 s (20 atoms, 200 k-points, light settings) on 16 vCPUs, summing to 5.5 min.", "r²SCAN relaxation, 5 runs (spin-polarised): from 12 s (10 atoms, 300 k-points, 6 steps) to 33 s (20 atoms, 150 k-points, 8 steps) on 16 vCPUs (AMD EPYC), summing to 1.8 min.", "r²SCAN single point with band energies, 4 runs (10 atoms, 750 k-points, spin-polarised): from 20 s (bands at 29 k-points) to 52 s (bands at 912 k-points) on 16 vCPUs (AMD EPYC), summing to 2.0 min.", "Together these used 2.9 vCPU-hours."]}}